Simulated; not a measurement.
{"step": "CH2CHCH2* → CH2CCH2* + H*", "face": "Ir(211)", "about": "Part of a network of reactions for the thermal atomic layer deposition of Ir on itself. The slab was cut from the crystal at rev-vdW-DF2's lattice (a = 3.859 Å), and is 8.5 Å thick, with its lowest 50% of atoms held. It has (111) terraces three atoms wide, between (100) steps. In rev-vdW-DF2's tests of this slab with Cl, CO and an adatom, a finer k-mesh than the energies' moved an energy of adsorption by up to 0.008 eV (0.4%), a wider cell (where the site was the same) by 0.009 eV (0.5%), and more held layers by 0.02 eV (1.2%), where the percentages are of those energies' mean size.", "method": "Plane-wave PAW DFT in our DFT code. rev-vdW-DF2 made the structures and vibrations, from starts that learned potentials proposed, and r²SCAN+rVV10, optB88-vdW and RPBE are single points on those structures. optB88-vdW is close kin to rev-vdW-DF2, so their agreement shows little, and RPBE has no dispersion, so it binds large fragments too weakly. A star marks what is adsorbed. Each fragment is alone in its cell on a clean face, where a film that grows is crowded and rough. Energies are electronic, with no zero-point energy unless they say so. The slab is Ir72, with its lowest 36 atoms held, in a cell of 1.09 nm² by 25 Å, with a dipole correction. Its k-mesh is 2×2 shifted for structures and 3×3 shifted for energies, which are extrapolated from a Gaussian smearing of 0.2 eV. Each energy had a search for lower electronic states. rev-vdW-DF2's also tested for a magnet, and the other methods have spin only where it found one. Wavenumbers are with the slab held still, so by the reduced mass the stretch of a bond to one of its atoms is too low, by up to about half where that atom is much the lighter. Reactants and products are each at their lowest found, and apart, from runs that aren't among those timed here. Atoms count as bonded within 1.22 times the sum of their covalent radii plus 0.1 Å, and hollows of different stacking aren't told apart.", "search": "The learned potential PET-MAD began 18 scans and 40 guesses with the bonds half made, and refined the lowest, which it also tried at 24 other places. Another learned potential climbed from 32 copies of the lowest tops. DFT tried 1 of the lowest paths, and a lower one may exist. Moves between sites and conformers are taken to be faster than the step. One calculator jumped between all these structures, which is the likely cause of any warning on its trajectory's energy.", "known_errors": ["Against 15 barriers of small molecules on Ru, Rh, Ir and NiAl, derived from measurements (three are those of functionals that match molecular beams, one of them RPBE), the mean absolute error was 0.41 eV (46% of the mean size) in rev-vdW-DF2, 0.50 (55%) in r²SCAN+rVV10, 0.35 (39%) in optB88-vdW and 0.16 (18%) in RPBE. On average rev-vdW-DF2 put the 7 from the gas 0.56 eV (77%) too low, the 5 splittings on the surface 0.29 eV (31%) too low and the 3 recombinations 0.28 eV (22%) too high. In rev-vdW-DF2, 29 differences between them of over 0.2 eV (0.87 on average) were 58% off, and 86% had the right sign. So rev-vdW-DF2 missed our pass mark (0.2 eV and 25%, with differences under 50% off and 85% right in sign). RPBE met it. Trends between faces are barely tested. No measured case had a halogen, a precursor or a large ligand, or was on Mo or a silicide.", "A random 162 steps were searched again on PET-MAD alone, about three times as hard and from another seed. In rev-vdW-DF2 its top was over 0.1 eV lower (about 14% of a typical barrier) in 24, and that much higher in 11. Only 10 of the lower ones were converged saddles that lead to the products, and those were at most 0.5 eV lower.", "As a test of the program alone, VASP made r²SCAN+rVV10 single points on the same structures for 1099 steps of smaller fragments without spin. Its barriers differed from our DFT code's by a mean 0.004 eV (0.6% of their mean size), and by at most 0.03."], "outcome": "The top is a saddle that was converged on DFT's forces, with a negative curvature along its mode. DFT relaxations from its two sides gave the structures before and after it. Those could stop at 0.05 eV/Å, so either may be a shelf and no true minimum.", "top_above_the_reactants_eV": {"rev-vdW-DF2": 0.71, "r²SCAN+rVV10": 0.71, "optB88-vdW": 0.79, "RPBE": 0.81, "range": "0.10 eV, 13% of their mean size (0.08 eV without RPBE)"}, "reaction_energy_eV": {"rev-vdW-DF2": 0.14, "r²SCAN+rVV10": 0.11, "optB88-vdW": 0.2, "RPBE": 0.24, "range": "0.13 eV, 75% of their mean size (0.09 eV without RPBE)", "signs": "agree"}, "rates": {"about": "By transition-state theory, at kT/h over the highest in free energy of the top and the two sides, with no tunnelling, diffusion or count of equivalent paths. Where two fragments meet, a constant is per site, and is to be multiplied by both coverages. The adsorbate's atoms vibrate harmonically on a rigid slab, with imaginary modes and those under 50 cm⁻¹ raised to that, which understates the entropy of what is loosely bound.", "°C": [200, 300, 400], "forward": {"rev-vdW-DF2_zero_point_change_to_the_top_eV": -0.15, "rev-vdW-DF2_prefactor_over_the_top_at_300_°C_per_s": "1.6e+12", "log10_rate_constant_per_s": {"rev-vdW-DF2": [6.2, 7.2, 8.0], "r²SCAN+rVV10": [6.1, 7.2, 8.0], "optB88-vdW": [5.3, 6.6, 7.4], "RPBE": [5.0, 6.3, 7.3], "range": [1.2, 0.9, 0.7], "range_without_RPBE": [0.9, 0.6, 0.6]}}, "backward": {"rev-vdW-DF2_zero_point_change_to_the_top_eV": 0.0, "rev-vdW-DF2_prefactor_over_the_top_at_300_°C_per_s": "7.6e+12", "log10_rate_constant_per_s": {"rev-vdW-DF2": [6.8, 7.9, 8.6], "r²SCAN+rVV10": [6.4, 7.6, 8.4], "optB88-vdW": [6.6, 7.7, 8.5], "RPBE": [6.8, 7.9, 8.6], "range": [0.4, 0.3, 0.2], "range_without_RPBE": [0.4, 0.3, 0.2]}}}, "in_rev-vdW-DF2": {"apart": {"CH2CHCH2*": "C to 1 Ir (×2); C to 2 Ir", "CH2CCH2*": "C to 1 Ir (×2); C to 2 Ir", "H*": "H to 2 Ir"}, "along_the_path": {"before": {"eV_against_the_top_on_the_structures_mesh": -0.15, "parting_C4–H5_Å": 1.16, "bonded": "C to 1 Ir (×2); C to 2 Ir; H to 1 Ir"}, "top": {"eV_against_the_top_on_the_structures_mesh": 0.0, "parting_C4–H5_Å": 1.5, "bonded": "C to 1 Ir (×2); C to 2 Ir; H to 1 Ir"}, "after": {"eV_against_the_top_on_the_structures_mesh": -0.57, "parting_C4–H5_Å": 2.91, "bonded": "C to 1 Ir (×2); C to 2 Ir; H to 2 Ir"}}, "at_the_top": {"bonds_to_the_slab_Å": {"C1–Ir(s)": [2.15], "C4–Ir(s)": [2.13, 2.19], "H5–Ir(s)": [1.68], "C6–Ir(s)": [2.16]}, "own_bonds_Å": {"C1–H2": 1.1, "C1–H3": 1.1, "C1–C4": 1.48, "C4–C6": 1.43, "C6–H7": 1.09, "C6–H8": 1.09}, "bader_charge_e": -0.2, "bader_charges_e": {"C1": -0.09, "H2": 0.04, "H3": 0.05, "C4": -0.21, "H5": 0.01, "C6": -0.09, "H7": 0.06, "H8": 0.05}, "work_function_eV": {"clean": 5.53, "with_it": 4.97}, "d_band_centre_of_the_bonded_atoms_when_clean_eV": -2.03, "largest_move_of_a_slab_atom_Å": 0.12, "wavenumbers_cm-1": "760i 145 226 235 372 439 465 574 590 710 735 886 908 978 1000 1107 1271 1394 1420 1891 2957 3010 3027 3098", "structure_Å": "C1 0.00 0.00 1.50; H2 -0.99 0.21 1.94; H3 0.41 -0.95 1.86; C4 0.94 1.14 1.57; H5 2.39 0.81 1.77; C6 0.69 2.41 2.18; H7 1.53 3.07 2.42; H8 -0.19 2.51 2.82; Ir(s) -0.08 -0.07 -0.64; Ir(s) 2.42 0.74 0.09; Ir(s) 0.23 2.57 0.07"}}, "run_times": ["a search for a fragment's poses with the learned potential PET-MAD (80 atoms): 439 s on 16 vCPUs (AMD EPYC).", "a search for a step's saddles with the learned potential PET-MAD (80 atoms): 1,289 s on 16 vCPUs (Intel Xeon).", "rev-vdW-DF2 search for a saddle and its ends in our DFT code, with the learned potential PET-MAD choosing the steps (80 atoms): 888 s on 16 vCPUs (Intel Xeon).", "rev-vdW-DF2 relaxation of a slab in our DFT code (72 atoms): 37 s on 16 vCPUs (AMD EPYC).", "rev-vdW-DF2 single point on a slab in our DFT code, with a search for lower electronic states, 3 runs (72 to 80 atoms): 23 to 325 s each on 16 vCPUs (AMD EPYC).", "r²SCAN+rVV10 single point on a slab in our DFT code, with a search for lower electronic states, 2 runs (72 to 80 atoms): 120 to 188 s each on 16 vCPUs (AMD EPYC).", "optB88-vdW single point on a slab in our DFT code, with a search for lower electronic states, 2 runs (72 to 80 atoms): 48 to 124 s each on 16 vCPUs (AMD EPYC, Intel Xeon).", "RPBE single point on a slab in our DFT code, with a search for lower electronic states, 2 runs (72 to 80 atoms): 37 to 117 s each on 16 vCPUs (AMD EPYC, Intel Xeon).", "searches for saddles and their ends with a learned potential, and not DFT (80 atoms): 38 s on one shared H100.", "rev-vdW-DF2 force constants of an adsorbate by finite differences in our DFT code, 2 runs (80 atoms): 384 to 451 s each on 16 vCPUs (AMD EPYC)."]}